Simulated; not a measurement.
{"formula": "Sc5Ga3Al", "space_group": "P6_3/mcm", "property": "magnetic ordering temperature, exchange couplings and magnons", "method": {"name": "r²SCAN linear response, with a classical Monte Carlo", "program": "The DFT code and UppASD 6.0.2"}, "notes": ["The spins are turned slightly, with all the electrons free to relax, and the energy is mapped on E = −Σ J e·e over pairs of unit vectors, so a positive J favours parallel spins.", "The model leaves out anisotropy, which can hold a collinear order against a small gain.", "The Curie–Weiss temperature is much rougher than an ordering temperature, and can have the wrong sign where couplings compete.", "A coupling's neighbours are the number of such pairs that an atom of its first site has, on average.", "An element's sites are numbered as they come in the structure."], "caution": "Some of these results are doubtful; see the notes after them.", "values": {"curie_temperature_K": null, "mean_field_temperature_K": null, "curie_weiss_temperature_K": 43, "model_keeps_the_order": false, "magnon_bandwidth_meV": null, "mean_spins_with_what_they_induce_μB": {"Sc1": 0.35}, "chief_couplings": [{"pair": "Sc1–Sc1", "distance_Å": 2.99, "neighbours": 2, "J_meV": 2.5}, {"pair": "Sc1–Sc1", "distance_Å": 4.78, "neighbours": 3, "J_meV": 1.67}, {"pair": "Sc1–Sc1", "distance_Å": 5.64, "neighbours": 6, "J_meV": 0.47}, {"pair": "Sc1–Sc1", "distance_Å": 5.98, "neighbours": 2, "J_meV": -0.49}, {"pair": "Sc1–Sc1", "distance_Å": 7.65, "neighbours": 6, "J_meV": -0.2}, {"pair": "Sc1–Sc1", "distance_Å": 8.27, "neighbours": 6, "J_meV": 0.17}, {"pair": "Sc1–Sc1", "distance_Å": 8.97, "neighbours": 2, "J_meV": 0.24}]}, "structure": {"cell": {"a": 8.274, "c": 5.98}, "sites": [["Sc", "4d", "1/3", "2/3", 0], ["Sc", "6g", 0.2907, 0, 0.25], ["Ga", "6g", 0.6307, 0, 0.25], ["Al", "2b", 0, 0, 0]], "relaxed_in": "r²SCAN", "starting_structure": "a calculated one from the Alexandria database"}, "ground_state": {"method": "r²SCAN", "program": "dft", "energy_above_hull_meV_per_atom": 57, "magnetic_order": "ferromagnetic", "kind_of_order_is_decided_in_this_method": false}, "notes_on_the_results": {"notes": ["No d or f shell in it has a moment of over 0.25 μB, so the model takes the atoms with the largest moments for its spins. Such moments needn't act as rigid spins, so its temperatures may be far off.", "In this calculation it is a metal.", "All of one atom's couplings add up to: Sc1 +11.0 meV. The model fades them out between 12 and 24 Å, and each sum is of the faded ones, though the chief couplings are given whole.", "Cooled in UppASD, the model ends in a spiral with a period of about 24 Å, 0.17 meV per spin below this order. That gain is 3.0% of the cooled state's energy. In that state the Sc1–Sc1 pairs at 2.99 Å that are parallel in this order have a mean cosine of +0.71, and the Sc1–Sc1 pairs at 7.65 Å that are parallel in this order have a mean cosine of 0.00.", "In a classical Monte Carlo (UppASD) the cooled state orders at 27 K, against 44 K in mean field. Since that state isn't the collinear order that was calculated, neither of its temperatures is given as a value. Couplings from small turns may not hold so far from the calculated order, so they suggest only that turning some spins would lower it. Moments this small change their size as they turn, which the model leaves out, so the temperatures may be wrong by a factor of two or more.", "The response is on a k-mesh of 324 points, with a smearing of 0.1 eV.", "A metal's distant couplings converge slowly. In our test on 142 metals of up to 16 atoms, by the force theorem, a k-mesh 1.5 times as fine, with the couplings faded out by 36 Å, changed the mean-field temperature by a median 1%. It changed those stiffnesses and magnon speeds that we would give as values by a median 3%, and one in ten by over 14%, and it reversed the order's stability against small turns in 9 of the metals.", "The remaining notes are on the crystal's structure and ground state.", "The magnetic order is undecided, since the lowest states are too close to rank with confidence. DFT often gives a metal weak moments that the real one lacks, so this one's may not be real."]}, "run_times": {"this_property": ["r²SCAN single point (18 atoms, 80 k-points, spin-polarised, light settings): 23 s on 4 vCPUs (AMD EPYC).", "r²SCAN single point with exchange couplings (18 atoms, 324 k-points, spin-polarised): 7.0 min on 16 vCPUs (Intel Xeon).", "UppASD, classical Heisenberg Monte Carlo temperature scan with the model's ground state (4 spins and 1,280 couplings per cell, supercells of some thousands of spins): 7.5 min on 2 vCPUs (AMD EPYC).", "Together these used 2.1 vCPU-hours."]}}